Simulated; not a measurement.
{"formula": "K3ReClF6", "space_group": "P4/mbm", "property": "band gap", "method": {"name": "HSE06, without phonons or spin–orbit coupling", "program": "dft", "known_error": "In our one test on a magnet of a 4d or 5d metal HSE06's gap was about 2 eV wider than the measured one, and in 44 magnetic insulators of 3d metals it missed by 0.7 eV on average."}, "notes": ["The least direct gap is taken within one spin.", "Excitations within a partly filled d shell can absorb light far below this gap.", "Spin–orbit coupling, which is left out, may change this gap.", "The remaining notes are on the crystal's structure and ground state.", "The magnetic orders were compared without spin–orbit coupling, which is strong on Re, and can change which is lowest.", "r²SCAN can choose the wrong magnetic order, or give one to a crystal that really has none."], "caution": "The crystal's structure or ground state is in some doubt; see the notes after the results.", "values": {"band_gap_eV": 4.13, "gap_type": "between opposite spins", "valence_top_at": "M", "conduction_bottom_at": "Γ", "least_direct_gap_eV": 5.35, "least_direct_gap_at": "Γ", "band_gap_with_spin_orbit_eV": null}, "structure": {"cell": {"a": 8.187, "c": 5.991}, "sites": [["K", "2a", 0, 0, 0], ["K", "4h", 0.178, 0.678, 0.5], ["Re", "2d", 0, 0.5, 0], ["Cl", "2b", 0, 0, 0.5], ["F", "4g", 0.1693, 0.6693, 0], ["F", "8k", 0.3859, 0.8859, 0.2427]], "relaxed_in": "r²SCAN", "starting_structure": "a calculated one from the Materials Project"}, "ground_state": {"method": "r²SCAN", "program": "dft", "energy_above_hull_meV_per_atom": 22, "band_gap_eV": 2.66, "band_gap_with_spin_orbit_eV": 2.26, "magnetic_order": "ferromagnetic", "kind_of_order_is_decided_in_this_method": false}, "notes_on_the_results": {"notes": ["The valence top is in the majority spin, and the conduction bottom in the other.", "HSE06 with spin–orbit coupling isn't set up here for magnets. The change that the coupling makes in r²SCAN would leave a gap of 3.73 eV, but what it does to this partly filled shell there needn't hold in HSE06.", "The remaining notes are on the crystal's structure and ground state.", "The magnetic order is undecided, since the lowest states are too close to rank with confidence.", "The gap depends on the order: in r²SCAN and on the same k-points, another state, with opposed spins and no net moment, has a gap that is 0.06 eV wider."]}, "run_times": {"this_property": ["HSE06 single point (22 atoms, 16 k-points, spin-polarised): 33 s on 16 vCPUs (AMD EPYC)."]}}